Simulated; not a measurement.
{"formula": "YPt2In", "space_group": "Amm2", "property": "Bader charges", "method": {"name": "r²SCAN, with Bader's analysis of the density", "program": "our DFT code", "known_error": "In our tests on over 100 crystals, our DFT code's and VASP's mean charges of an element differed by 0.01 e in the median, and by about 0.3 e at most, in perchlorates, where our DFT code's match a calculation with all the electrons."}, "notes": ["Sites are numbered by element in the order of the structure's list, and are given only where an element's atoms differ by 0.05 e or more.", "A Bader charge is not an oxidation state: in a salt it's usually smaller, and in an alloy it also counts how the atoms share the space.", "Our own script averages the atoms' charges, and gives any maximum of the density on a bond between two like atoms of a non-metal or metalloid to those atoms.", "Electrons between the atoms, as in an electride, count as an atom's unless the density has a maximum there.", "The values leave out spin–orbit coupling."], "caution": "The crystal's structure or ground state is in some doubt; see the notes after the results.", "values": {"mean_charges_e": {"Y": 1.81, "Pt": -1.24, "In": 0.67}, "charges_of_unlike_sites_e": {"Pt1": -1.17, "Pt2": -1.32}, "mean_basin_volumes_Å3": {"Y": 14.3, "Pt": 24.5, "In": 18.5}}, "structure": {"cell": {"a": 4.245, "b": 3.763, "c": 10.243}, "sites": [["Y", "2a", 0, 0, 0], ["Pt", "2a", 0, 0, 0.2726], ["Pt", "2b", 0.5, 0, 0.4414], ["In", "2b", 0.5, 0, 0.71]], "relaxed_in": "r²SCAN", "starting_structure": "a calculated one from the Alexandria database"}, "ground_state": {"method": "r²SCAN", "program": "our DFT code", "energy_above_hull_meV_per_atom": 52, "magnetic_order": "none"}, "notes_on_the_results": {"notes": ["The remaining notes are on the crystal's structure and ground state.", "The crystal lies 52 meV per atom above another structure of this formula, one from the Materials Project in space group P6_3/mmc."]}, "run_times": {"this_property": ["Our DFT code, r²SCAN single point with Bader charges (4 atoms, 2,560 k-points): 82 s on 4 vCPUs (Intel Xeon)."]}}